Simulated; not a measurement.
{"formula": "ZnSnP2", "space_group": "I-42d", "property": "point defect", "of": {"defect": "Gd on Zn's site"}, "method": {"name": "HSE06 supercell at one k-point, with the atoms held where r²SCAN left them after a search in PBEsol, and corrected for its size, with the 4f electrons of Gd held in the core, as many as Gd³⁺ has", "program": "VASP 6.6.1, with our DFT code for the band gap and the permittivities, and pydefect 0.10.1 for the correction", "known_error": "This sort of defect wasn't checked systematically, but donors' levels deeper than 0.1 eV were 0.3 eV from measured ones on average, and anion vacancies' 0.5 eV; any level at which the 4f shell of Gd gains or loses an electron is missing, and so is any charge that needs one."}, "notes": ["Charges from +1 to −1 were calculated, in a supercell of 48 atoms whose images lie 10.6 Å apart. There, at one mean-value k-point, away from Γ, VASP relaxed seven defect structures with PBEsol, and then, with r²SCAN, the best at each charge that the defect held. A relaxation stops, often at its first step in the second functional, once it is predicted to gain under 4 meV more in the first or 8 meV in the second, and that gain is counted. One that runs out of steps may have up to 50 meV left. The size correction (after Kumagai and Oba) uses a static permittivity of 12.7 to 13.0 by axis.", "Only the nearest neighbours are listed, so longer bonds may be left out.", "A shallow level's depth isn't the hybrid's own, since the model takes its mass and permittivity from the study in r²SCAN.", "The remaining notes are on the crystal's structure and ground state.", "The gap in r²SCAN is typically 20 to 30% too narrow, by our tests."], "values": {"host_band_gap_eV": 1.67, "stable_charges": [1, 0], "transition_levels": [{"charges": "+1/0", "above_valence_band_eV": 1.66, "below_conduction_band_eV": 0.01, "kind": "shallow donor"}]}, "structure": {"cell": {"a": 5.65, "c": 11.325}, "sites": [["Zn", "4a", 0, 0, 0], ["Sn", "4b", 0, 0, 0.5], ["P", "8d", 0.2283, 0.25, 0.125]], "relaxed_in": "r²SCAN", "starting_structure": "a calculated one from the Materials Project"}, "ground_state": {"method": "r²SCAN", "program": "our DFT code", "energy_above_hull_meV_per_atom": 0, "magnetic_order": "none"}, "notes_on_the_results": {"notes": ["VASP then ran HSE06 on three of the defect's structures and on the perfect cell, with the atoms held. Those are the states that were stable in r²SCAN or might become so, and the hybrid hasn't tested any other charge. The valence-band top is the perfect cell's highest level, moved by r²SCAN's step from its k-point to the true top, and the gap of 1.7 eV is HSE06's by our DFT code. These values leave out spin–orbit coupling, which narrows the ground state's gap by 0.02 eV.", "As the Fermi level rises through the gap, the defect's charge goes from +1 to 0. (+1/0) is shallow: no deeper state of its electron was found, and a hydrogen-like model with a calculated band mass of 0.12 free-electron masses binds it by roughly 0.01 eV. No negative state was found to be stable in the gap (though the crossing (+1/−1) lies only 0.12 eV inside the conduction band).", "Counting from the valence-band top, the study from r²SCAN's energies, in the same gap, has (+1/0) shallow, about 0.01 eV from the conduction-band bottom by a hydrogen-like model.", "At a charge of +1, it has 4 P at 2.69 Å, where Zn had 4 P at 2.38 Å.", "The 4f electrons of Gd are held in the core, so any band edge, level or trapping that they would bring is left out. At a charge of −1 the extra electrons spread widely from each of the search's usual starting structures that settled in PBEsol, whose conduction band lies too low. So two distorted starting structures were relaxed again at a k-point where that band lies 0.31 eV higher. The lowest structure that kept those electrons localised was relaxed in r²SCAN at the usual k-point, and kept them there too."]}, "run_times": {"this_property": ["Our DFT code, r²SCAN single point (8 atoms, 75 k-points): 4 s on 4 vCPUs (AMD EPYC 9R45).", "Our DFT code, HSE06 single point with band energies (8 atoms, 75 k-points, bands at 2 k-points): 29 s on 16 vCPUs (AMD EPYC).", "Our DFT code, r²SCAN single point with band energies (8 atoms, 5×5×5 k-mesh, bands at 4 k-points): 10 s on 4 vCPUs (AMD EPYC).", "Our DFT code, r²SCAN DFPT Γ-point phonons, permittivity and Born charges with their ground state (8 atoms, 147 k-points, 8×8×8 k-mesh for the density and further k-points of its own for the field's response): 30 s on 16 vCPUs (AMD EPYC).", "pydefect, finite-size charge corrections, 9 runs: 2 to 3 s each on 4 vCPUs (AMD EPYC), summing to 24 s.", "Its runs, timed or not, include those on the perfect crystal, and the semilocal search for the defect's structures."]}}